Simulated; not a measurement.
{"formula": "K2RuONBr5", "space_group": "Pnma", "property": "orbital make-up of the electronic states", "method": {"name": "r²SCAN+rVV10, with Löwdin's projections of the states", "program": "our DFT code", "known_error": "In our tests on 61 crystals, our DFT code and VASP agreed within 0.05 eV on a centre and 1 point on a share nine times in ten, but another choice of orbitals often changes a share by 10 to 60% of itself, and typically moves a centre by 0.1 eV, or by 0.3 for an early metal's d and 0.7 for a metal's p."}, "notes": ["Our DFT code projects the states on free atoms' orbitals, made orthogonal by Löwdin's method, and our own script averages over energy, so counts and shares are approximate.", "A shell's centre is the mean energy of the middle 80% of its filled states, over all its element's atoms, and its marks are the means around their 10% and 90% points. Its count includes its share of the bonds, so a formally empty shell has one too.", "What a shell has below the lowest energy that is counted, as in the 2s bands of N, O and F, is left out, so its count can be short.", "Energies are from the valence-band top, and states are counted down to −12 eV, or −17 for K 3p. A shell may have gaps between its marks, so its centre is a mean and needn't be a level. Weight in a distant band can pull a mark far out, and the centre too.", "The shares of the highest filled and the lowest empty state are means over any states that are degenerate with them. Those within 0.3 eV can differ, since a flatter band nearby can outweigh that state.", "The rest of the states lies in shells that aren't named, such as most elements' outer s, or in no orbital, as between the atoms. Most metals' empty p shells aren't projected on, so their neighbours' counts and shares take in part of that weight.", "These states are calculated without spin–orbit coupling, which would split Br 4p.", "The remaining notes are on the crystal's structure and ground state.", "The gap of a halide in r²SCAN+rVV10 is typically 25 to 35% too narrow, by our tests."], "values": {"filled_shells": {"K 3p": {"electrons_per_atom": 6.0, "centre_eV": -12.59, "lower_mark_eV": -12.6, "upper_mark_eV": -12.5}, "Ru 4d": {"electrons_per_atom": 6.5, "centre_eV": -2.53, "lower_mark_eV": -5.0, "upper_mark_eV": -0.1}, "O 2p": {"electrons_per_atom": 3.9, "centre_eV": -7.18, "lower_mark_eV": -9.0, "upper_mark_eV": -1.9}, "N 2p": {"electrons_per_atom": 2.6, "centre_eV": -8.06, "lower_mark_eV": -8.9, "upper_mark_eV": -3.2}, "Br 4p": {"electrons_per_atom": 5.5, "centre_eV": -1.88, "lower_mark_eV": -3.6, "upper_mark_eV": -0.7}}, "shares_within_0.3_eV_of_the_valence_band_top_percent": {"Ru 4d": 60, "Br 4p": 38, "the rest": 2}, "shares_within_0.3_eV_of_the_conduction_band_bottom_percent": {"Ru 4d": 37, "N 2p": 26, "Br 4p": 19, "O 2p": 14, "the rest": 5}, "shares_of_the_highest_filled_state_percent": {"Ru 4d": 59, "Br 4p": 40, "the rest": 1}, "shares_of_the_lowest_empty_state_percent": {"Ru 4d": 49, "Br 4p": 36, "N 2p": 4, "O 2p": 2, "the rest": 8}}, "structure": {"cell": {"a": 13.633, "b": 10.778, "c": 7.199}, "sites": [["K", "8d", 0.1424, 0.0014, 0.1532], ["Ru", "4c", 0.1081, 0.25, 0.6779], ["O", "4c", 0.4587, 0.25, 0.1006], ["N", "4c", 0.0137, 0.25, 0.5193], ["Br", "4c", 0.0018, 0.25, 0.9664], ["Br", "4c", 0.2255, 0.25, 0.4036], ["Br", "4c", 0.2573, 0.25, 0.8861], ["Br", "8d", 0.1114, 0.0152, 0.6862]], "relaxed_in": "r²SCAN+rVV10", "starting_structure": "a calculated one from the Materials Project"}, "ground_state": {"method": "r²SCAN+rVV10", "program": "our DFT code", "energy_above_hull_meV_per_atom": 7, "magnetic_order": "none"}, "notes_on_the_results": {"notes": ["The highest energy at which K 3p holds most of the states is −12.50 eV, and the next band begins 3.45 eV above that."]}, "run_times": {"this_property": ["Our DFT code, r²SCAN+rVV10 single point with density of states (40 atoms, 36 k-points, 192-point k-mesh for the density of states): 2.4 min on 16 vCPUs (AMD EPYC)."]}}